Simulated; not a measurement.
{"formula": "Ag2CdSnTe2Se2", "space_group": "Fmm2", "property": "surface energy and work function", "of": {"face": "(0 0 1)", "terminations": ["half a plane of Ag, with 2 Se at 1.38 Å beneath it as cut", "half a plane of Ag, with 2 Te at 1.72 Å beneath it as cut"]}, "method": {"name": "r²SCAN+rVV10 on a slab", "program": "dft", "known_error": "In our r²SCAN tests, work functions were 0.2 eV too low on average and up to 0.7 (37 faces of 16 crystals), and five elements' mean surface energies within 21% of measurement; compounds' are untested."}, "notes": ["The surface stress is rough: in our test on one face of a metal, it went from 0.8 to 1.9 N/m with the mesh and the thickness.", "The cut leaves half of one plane on each side, and a face that ends in a whole plane can have very different values.", "The cut breaks 5.2 Ag–Se (2.62 Å) and 5.2 Ag–Te (2.76 Å) bonds per nm², for the two new faces together.", "The slab's two sides differ, so its energy and stress are their means, and any pair of numbers is in the order of the terminations.", "The slab is bare and stoichiometric. A learned potential (PET-OMat) chose its cut and starting positions, from which r²SCAN+rVV10 relaxed it, with its middle held. A reconstruction may have been missed, and no other thickness was tried.", "The values leave out spin–orbit coupling.", "The remaining notes are on the crystal's structure and ground state.", "r²SCAN+rVV10 puts Cu's and Ag's filled d levels too high, so such a compound's gap is typically 0.6 to 1.1 eV too narrow, and can close."], "caution": "Some of these results are doubtful; see the notes after them.", "structure": {"cell": {"a": 8.651, "b": 8.917, "c": 12.577}, "sites": [["Ag", "8b", 0.25, 0.25, 0], ["Cd", "4a", 0, 0, 0.227], ["Sn", "4a", 0, 0, 0.733], ["Te", "8c", 0, 0.2483, 0.8635], ["Se", "8d", 0.2396, 0, 0.6099]], "relaxed_in": "r²SCAN+rVV10", "starting_structure": "a calculated one from the Open Quantum Materials Database", "slab": {"atoms": 16, "thickness_A": 12.6, "surface_cell": {"a": 6.21, "b": 6.21, "gamma": 91.7}}}, "values": {"mean_surface_energy_J_per_m2": 0.33, "work_function_eV": null, "mean_tensile_surface_stress_averaged_over_directions_N_per_m": 0.1, "outer_atoms_move_out_from_slab_middle_A": [{"Ag": -1.22}, {"Ag": -1.42}]}, "ground_state": {"method": "r²SCAN+rVV10", "program": "dft", "energy_above_hull_meV_per_atom": 49, "magnetic_order": "none"}, "notes_on_the_results": {"notes": ["The crystal has next to no gap, but the slab has one of 0.53 eV, and its Fermi level is taken at the middle of that. So its levels are unreliable, and aren't given as values.", "Relaxing moves Ag atoms by up to 1.4 Å, so the values are of a face that has rearranged, and may no longer end as it was cut.", "The atoms of so soft a crystal can stay where the learned potential left them, with forces under the limit, so the outer atoms' moves are unsure."]}, "run_times": {"this_property": ["The learned potential PET-OMat, first guess at the structure, which DFT may not use (8 atoms): 15 s on 4 vCPUs (AMD EPYC).", "The learned potential PET-OMat, screening and relaxations of candidate slabs, 3 runs (at most 112 atoms): from 30 s (1 face) to 2.9 min (13 faces) on 16 vCPUs, summing to 4.3 min.", "r²SCAN+rVV10 relaxation in a fixed cell, 5 runs (cell with vacuum): from 31 s (16 atoms, 36 k-points, 5 steps) to 8.1 min (48 atoms, 20 k-points, 10 steps) on 16 vCPUs (AMD EPYC), summing to 20 min.", "r²SCAN+rVV10 single point, 8 runs: from 42 s (8 atoms, 891 k-points) to 3.3 min (48 atoms, 40 k-points, cell with vacuum) on 16 vCPUs (AMD EPYC), summing to 15 min.", "r²SCAN+rVV10 single point with band energies, 3 runs (cell with vacuum): from 37 s (16 atoms, 81 k-points, bands at 20 k-points) to 4.9 min (48 atoms, 40 k-points, bands at 17 k-points) on 16 vCPUs (AMD EPYC), summing to 8.7 min.", "Together these used 13 vCPU-hours.", "These runs were for 5 cuts of its faces together."]}}